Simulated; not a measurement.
{"formula": "Rh2GaSi", "space_group": "P4/mmm", "property": "orbital make-up of the electronic states", "method": {"name": "r²SCAN, with Löwdin's projections of the states", "program": "our DFT code", "known_error": "In our tests on 61 crystals, our DFT code and VASP agreed within 0.05 eV on a centre and 1 point on a share nine times in ten, but another choice of orbitals often changes a share by 10 to 60% of itself, and typically moves a centre by 0.1 eV, or by 0.3 for an early metal's d and 0.7 for a metal's p."}, "notes": ["Our DFT code projects the states on free atoms' orbitals, made orthogonal by Löwdin's method, and our own script averages over energy, so counts and shares are approximate.", "A shell's centre is the mean energy of the middle 80% of its filled states, over all its element's atoms, and its marks are the means around their 10% and 90% points. Its count includes its share of the bonds, so a formally empty shell has one too.", "Energies are from the Fermi level, and states are counted down to −12 eV, or −17 for Ga 4s, Ga 4p and Si 3p. A shell may have gaps between its marks, so its centre is a mean and needn't be a level. Weight in a distant band can pull a mark far out, and the centre too.", "Densities of states are of both spins, and are converged to about 5%, except beside narrow peaks and in dips. Those at the Fermi level are averaged over about 0.1 eV, so beside a steep edge they take in its tail.", "The rest of the states lies in shells that aren't named, such as most elements' outer s, or in no orbital, as between the atoms. Most metals' empty p shells aren't projected on, so their neighbours' counts and shares take in part of that weight."], "structure": {"cell": {"a": 2.835, "c": 6.612}, "sites": [["Rh", "2g", 0, 0, 0.2785], ["Ga", "1c", 0.5, 0.5, 0], ["Si", "1d", 0.5, 0.5, 0.5]], "relaxed_in": "r²SCAN", "starting_structure": "a calculated one from the Alexandria database"}, "values": {"filled_shells": {"Rh 4d": {"electrons_per_atom": 8.4, "centre_eV": -3.52, "lower_mark_eV": -6.4, "upper_mark_eV": -1.5}, "Ga 4s": {"electrons_per_atom": 1.0, "centre_eV": -7.75, "lower_mark_eV": -10.1, "upper_mark_eV": -2.4}, "Ga 4p": {"electrons_per_atom": 2.1, "centre_eV": -4.71, "lower_mark_eV": -9.0, "upper_mark_eV": -1.4}, "Si 3p": {"electrons_per_atom": 2.6, "centre_eV": -5.71, "lower_mark_eV": -9.3, "upper_mark_eV": -2.0}}, "states_at_the_fermi_level_per_eV_per_atom": 0.31, "mean_states_per_eV_per_atom_in_ranges_from_the_fermi_level": {"−1.5 to 0 eV": 0.35, "−0.3 to 0 eV": 0.31, "0 to 0.3 eV": 0.26, "0 to 1.5 eV": 0.4}, "shares_at_the_fermi_level_percent": {"Rh 4d": 59, "Si 3p": 14, "Ga 4p": 12, "Ga 4s": 5, "the rest": 11}, "states_at_the_fermi_level_per_eV_per_atom_of_its_element": {"Rh 4d": 0.36, "Ga 4s": 0.065, "Ga 4p": 0.14, "Si 3p": 0.17}}, "ground_state": {"method": "r²SCAN", "program": "our DFT code", "energy_above_hull_meV_per_atom": 84, "magnetic_order": "none"}, "notes_on_the_results": {"notes": ["Within 1.5 eV of the Fermi level the density of states, per eV and atom and averaged over about 0.1 eV, is highest (0.85) at +0.70 eV. It stays above half of that from +0.58 to +0.97 eV. Within 1.5 eV of the Fermi level it is lowest (0.24) at +0.25 eV."]}, "run_times": {"this_property": ["Our DFT code, r²SCAN single point with density of states (4 atoms, 864 k-points, 5,290-point k-mesh for the density of states): 21 s on 4 vCPUs (AMD EPYC)."]}}